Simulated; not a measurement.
{"formula": "MgTi2Pt3", "space_group": "Cmmm", "property": "electric field gradients and quadrupole couplings", "method": {"name": "r²SCAN", "program": "dft", "known_error": "These runs use the DFT code's usual PAW data, as the ground state did."}, "notes": ["The gradients are for atoms at rest. Vzz is the tensor's principal value of largest size. A coupling is the size of eQVzz/h, for the isotope's tabulated quadrupole moment Q (Stone, IAEA, INDC(NDS)-0833, 2021). A site's number counts its element's sites in the structure's order.", "Spin–orbit coupling is left out, which can move the gradients at and beside Pt. In our tests it moved some heavy elements' by next to nothing, and Bi's in Bi₂Se₃ by over half.", "The gradients are those of the magnetic state, whose order, uneven filling of the orbitals or slight distortion can give a site a gradient or an asymmetry that the structure's symmetry forbids. Where it makes a site's atoms differ, the largest is given. An NQR line leaves out the hyperfine field of that order, which would split it.", "The remaining notes are on the crystal's structure and ground state.", "r²SCAN can give a metal moments that are too large, or that the real one lacks, and can choose the wrong order."], "caution": "Some of these results are doubtful; see the notes after them.", "structure": {"cell": {"a": 4.074, "b": 12.192, "c": 7.455}, "sites": [["Mg", "4i", 0, 0.3295, 0], ["Ti", "2a", 0, 0, 0], ["Ti", "2d", 0, 0, 0.5], ["Ti", "4j", 0, 0.3355, 0.5], ["Pt", "4l", 0, 0.5, 0.2403], ["Pt", "8n", 0, 0.1639, 0.2524]], "relaxed_in": "r²SCAN", "starting_structure": "a calculated one from the Alexandria database"}, "values": {"sites": {"Mg": {"Vzz_1e21_V_per_m2": -0.16, "asymmetry": 0.02, "isotope": "25Mg", "quadrupole_coupling_size_MHz": 0.749, "highest_NQR_line_MHz": 0.225}, "Ti1": {"Vzz_1e21_V_per_m2": 0.79, "asymmetry": 0.95, "isotope": "49Ti", "quadrupole_coupling_size_MHz": 4.73, "highest_NQR_line_MHz": 0.915}, "Ti2": {"Vzz_1e21_V_per_m2": 1.02, "asymmetry": 0.91, "isotope": "49Ti", "quadrupole_coupling_size_MHz": 6.1, "highest_NQR_line_MHz": 1.19}, "Ti3": {"Vzz_1e21_V_per_m2": -0.65, "asymmetry": 0.91, "isotope": "49Ti", "quadrupole_coupling_size_MHz": 3.9, "highest_NQR_line_MHz": 0.762}, "Pt1": {"Vzz_1e21_V_per_m2": -2.4, "asymmetry": 0.83, "Vzz_axis": "along a"}, "Pt2": {"Vzz_1e21_V_per_m2": -3.7, "asymmetry": 0.55, "Vzz_axis": "towards a neighbouring Ti"}}}, "ground_state": {"method": "r²SCAN", "program": "dft", "energy_above_hull_meV_per_atom": 32, "magnetic_order": "antiferromagnetic", "kind_of_order_is_decided_in_this_method": false}, "notes_on_the_results": {"notes": ["At Pt1, a coarser mesh of k-points changes the gradient by 5%.", "By Löwdin's projections in the DFT code, Pt1's d orbitals hold 9.01 electrons, and dxy + dx²−y² − (dxz + dyz)/2 − dz² is +0.06, with z along the axis of Vzz; Pt2's d orbitals hold 9.06 electrons, and dxy + dx²−y² − (dxz + dyz)/2 − dz² is +0.06, with z along the axis of Vzz. These counts move charge from anions to cations, so they compare only between sites with like neighbours, and to about 0.03 electron. A positive imbalance makes Vzz more positive, but uneven p orbitals, which aren't counted, often outweigh it.", "The gradient at Pt1 and Pt2 is what is left of large parts that cancel.", "At Mg, Ti1, Ti2 and Ti3, a coarser mesh of k-points may change the gradient by up to a quarter, or by 0.04 × 10²¹ V/m² where it is small.", "We haven't compared a gradient at Pt1 and Pt2 with measurement, so the known error doesn't cover it.", "Where the asymmetry is near 1, Vzz's sign and axis say little.", "The remaining notes are on the crystal's structure and ground state.", "The magnetic order is undecided, since the lowest states are too close to rank with confidence."]}, "run_times": {"this_property": ["r²SCAN single point with electric field gradients (24 atoms, 576 k-points, spin-polarised): 6.2 min on 16 vCPUs (Intel Xeon).", "r²SCAN single point with electric field gradients on a coarser k-mesh as a check (24 atoms, 288 k-points, spin-polarised): 2.3 min on 16 vCPUs (Intel Xeon).", "r²SCAN single point (24 atoms, 288 k-points, spin-polarised): 94 s on 16 vCPUs (AMD EPYC).", "Together these used 2.7 vCPU-hours."]}}